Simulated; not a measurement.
{"formula": "LaSb0.489P0.511", "space_group": "Fm-3m", "property": "random alloy", "of": {"alloy": "LaSb1-xPx", "x": 0.511}, "method": {"name": "r²SCAN+rVV10 on a special quasirandom cell of 90 atoms, at 0 K and without the entropy of mixing; the gap is HSE06's without spin–orbit coupling, self-consistent on one k-point, plus what a dense mesh adds in the end members, and with degenerate band edges averaged", "program": "The DFT code, and icet 4.0 for the arrangement", "known_error": "In our tests HSE06 closed several narrow gaps, of up to 0.3 eV, and an optical one of 0.75 eV. A zero can also be false where the real crystal has a lower symmetry."}, "notes": ["The distances are means over each shared site's 6 nearest atoms."], "structure": {"cell": {"a": 6.288}, "sites": [["La", "4a", 0, 0, 0], [{"Sb": 0.489, "P": 0.511}, "4b", 0.5, 0.5, 0.5]], "relaxed_in": "r²SCAN+rVV10", "starting_structure": "one between the relaxed LaSb and LaP, both begun in the structure of LaSb, which is a measured one from the Crystallography Open Database"}, "values": {"band_gap_eV": 0, "band_gap_with_spin_orbit_eV": null, "bowing_at_this_x_eV": null, "end_members_gaps_in_this_structure_eV": {"LaP": 0.12}, "mixing_energy_meV_per_atom": 45.9, "interaction_parameter_eV_per_shared_site": 0.367, "formation_energy_eV_per_atom": -1.627, "density_g_per_cm3": 5.72, "volume_Å3_per_atom": 31.07, "volume_above_vegards_law_percent": 0.1, "mean_nearest_neighbour_distances_Å": {"La–Sb": 3.21, "La–P": 3.08}}, "ground_state": {"method": "r²SCAN+rVV10", "program": "dft", "energy_above_hull_meV_per_atom": 46}, "notes_on_the_results": {"notes": ["The gap with spin–orbit coupling has no value, since the coupling may have inverted r²SCAN+rVV10's bands, whose gap is 0.00 eV without it. Taken as it stands, the coupling's change of −0.10 eV would give −0.32 eV.", "The bowing has no value, since LaSb has no gap in this structure.", "The structure is the supercell's average, in LaSb's symmetry, and the atoms lie up to 0.22 Å from its sites. A learned potential took the relaxation's first steps, and DFT finished it.", "The formation energy is relative to double hcp La, black P (measured enthalpies usually start from red P or else from white P, which lies higher) and rhombohedral Sb."]}, "run_times": {"this_property": ["r²SCAN+rVV10 single point, 4 runs (2 atoms): from 2 s (9×9×9 k-mesh, light settings) to 5 s (9×9×9 k-mesh, spin-polarised, light settings) on 4 vCPUs (AMD EPYC), summing to 13 s.", "r²SCAN+rVV10 relaxation, 2 runs (2 atoms): 4 s (15×15×15 k-mesh, 2 steps) and 5 s (11×11×11 k-mesh, 4 steps) on 4 vCPUs (AMD EPYC).", "r²SCAN+rVV10 single point with band energies, 3 runs (2 atoms, 9×9×9 k-mesh): from 3 s (bands at 108 k-points) to 4 s (bands at 332 k-points) on 4 vCPUs (AMD EPYC), summing to 10 s.", "r²SCAN+rVV10 single point with density of states (2 atoms, 2,000 k-points): 3 s on 4 vCPUs (AMD EPYC).", "r²SCAN+rVV10+SOC single point with density of states (2 atoms, 2,000 k-points): 4 s on 16 vCPUs (AMD EPYC).", "r²SCAN+rVV10+SOC single point with band energies (2 atoms, 2,000 k-points, bands at 8 k-points): 6 s on 4 vCPUs (AMD EPYC).", "The learned potential PET-MAD, first guess at the structure, which DFT may not use (2 atoms): 13 s on 4 vCPUs (AMD EPYC).", "r²SCAN+rVV10 single point, 6 runs (2 atoms): from 4 s (1,024 k-points, light settings) to 10 s (360 k-points) on 4 vCPUs, summing to 37 s.", "r²SCAN+rVV10 relaxation, 2 runs (2 atoms): 8 s (12×12×12 k-mesh, 4 steps) and 11 s (16×16×16 k-mesh, 3 steps) on 4 vCPUs (AMD EPYC).", "r²SCAN+rVV10 relaxation (90 atoms, 2×2×2 k-mesh, 5 steps): 2.9 min on 16 vCPUs (AMD EPYC).", "r²SCAN+rVV10 single point with band energies, 4 runs (2 atoms): from 3 s (9×9×9 k-mesh, bands at 132 k-points) to 8 s (9×9×9 k-mesh, bands at 413 k-points) on 4 vCPUs, summing to 21 s.", "r²SCAN+rVV10 single point with band energies (90 atoms, 1 k-point, bands at 4 k-points): 48 s on 16 vCPUs (AMD EPYC).", "The learned potential PET-MAD, relaxations of the shaken end members, with the choice of their supercell (90 atoms): 35 s on 4 vCPUs (AMD EPYC).", "HSE06 single point with band energies, 3 runs (2 atoms, bands at 2 k-points): from 8 s (7×7×7 k-mesh) to 11 s (6×6×6 k-mesh) on 16 vCPUs (AMD EPYC), summing to 28 s.", "icet and the learned potential PET-MAD, search for a special quasirandom structure, and its relaxation to start DFT from (90 atoms): 47 s on 4 vCPUs (AMD EPYC).", "r²SCAN+rVV10+SOC single point with band energies (2 atoms, 45 k-points, bands at 2 k-points): 8 s on 4 vCPUs (AMD EPYC).", "r²SCAN+rVV10+SOC single point with band energies (90 atoms, 1 k-point, bands at 2 k-points): 3.3 min on 16 vCPUs (AMD EPYC).", "HSE06 single point with unfolded bands (90 atoms, 1 k-point, bands at 2 k-points): 28 min on 32 vCPUs (AMD EPYC).", "Together these used 17 vCPU-hours.", "Of these, the runs added for a random alloy's supercell (methods run: r²SCAN+rVV10, a learned potential, HSE06, r²SCAN+rVV10+SOC) used 17 vCPU-hours.", "A calculation may also rest on runs that weren't added for it.", "Its runs, timed or not, include those on its pure end members."]}}